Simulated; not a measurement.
{"material": "amorphous SiO₂/largely crystalline HfO₂ with an oxide layer of 50% Ga and 50% In, at 10.9×10¹⁴ cations/cm²", "family": "thinner and thicker dipole layers between amorphous silica and largely crystalline hafnia", "design": {"dopant": "In", "codopant": "Ga", "share": 50, "cations": 12}, "added_cations_1e14_per_cm2": {"Ga": 5.44, "In": 5.44}, "method": "Learned potentials made this structure. NEP89 quenched the two films, and PET-MAD relaxed them, and then, with every mass set to 25 u, melted the middle of the stack at 5000 K, held it at 3200 K for 4.5 ps, cooled it to 1400 K in 9 ps and then to 100 K, and relaxed it. r²SCAN at 500 eV (PAW, Γ point, dipole correction) then relaxed it for up to 12 steps, towards 0.12 eV/Å. Atoms tagged 0 stayed where the potentials put them, and those tagged 2 moved as one body. The undoped stacks' and crystalline oxides' values were calculated beforehand in the DFT code, with the same PAW files. A threshold shift is the vacuum step of a blank, which is the same stack with a layer of HfO₂, less this stack's. The blank's layer has as many cations as this one. What HSE06 adds to the blank is taken from a blank with eight. No cell was tested for whether bonds still join the silica to the hafnia.", "check_against_measurements": "At this dose the method failed its check. With La, Al and Y, mean shifts from the blank were 0.37 V off, where predicting no shift gives 0.29, though the three came out in the measured order. From the stack with no layer, which wasn't the check's zero, they were 0.20 V off. The measured values were interpolated or scaled from other doses, and the other elements and quantities are unchecked at this one. No measured shift was compared for Ga. No measured shift was compared for In.", "limits": "There is no silicon channel, gate metal or fixed charge, and the layer was put at the interface by hand. The potentials have no explicit long-range electrostatics. PET-MAD's energies favour large dipoles more than r²SCAN's do, so it probably exaggerates differences between layers. The slab's free faces can set its gap. The melt's height is fixed by an assumed volume for each oxide, which the added thickness mostly repeats.", "note": "This is one small glass. Its step scatters from glass to glass by 0.6 to 1.2 V, depending on the layer, so only the mean of many is a prediction. A state's shares are as the DFT code divides it among the atoms, and another division would give other shares.", "zero_of_the_shifts": "The blank only adds HfO₂ to HfO₂, which should shift nothing, yet its vacuum step lies 0.41 ± 0.05 V from that of the stack with no layer, for an unknown cause. So the zero of these shifts is unsure by about that much, and those from the blank were mostly more negative than the measured ones. This layer's mean shift is negative from the blank and positive from the stack with no layer, so the calculation doesn't show which way it moves a threshold.", "threshold_shift_of_all_cells_V": {"mean": -0.045, "standard_error": 0.074, "cells": 126, "mean_from_the_stack_with_no_layer": 0.359}, "r2SCAN": {"vacuum_step_hafnia_less_silica_eV": -1.331, "slab_gap_eV": 3.33, "highest_filled_state_shares": {"Si": 0.0, "O": 0.95, "Hf": 0.04, "Ga": 0.01, "In": 0.0}, "lowest_empty_state_shares": {"Si": 0.04, "O": 0.57, "Hf": 0.05, "Ga": 0.08, "In": 0.26}, "threshold_shift_V": -0.389, "largest_force_left_eV_per_angstrom": 1.785, "dopants": {"Ga": {"effective_coordination_number": 4.11, "oxygen_bond_angstrom": 1.881, "share_of_its_oxygens_on_Si": 0.16, "share_of_its_oxygens_on_Hf": 0.74}, "In": {"effective_coordination_number": 4.51, "oxygen_bond_angstrom": 2.107, "share_of_its_oxygens_on_Si": 0.55, "share_of_its_oxygens_on_Hf": 0.41}}, "Si_O_Si_bridges": 41, "oxygens_on_one_Si": 14, "O_O_bonds": 0}, "structure_from_the_learned_potentials": {"cell_angstrom": [10.5, 10.5, 30.0], "elements": "Si O O Si Si O O O O Si O O O Si O Si O Si O O O O Si O Si Si Si Si O O Si O O O Si Si Si Si O O O O Si O O O Si O O O O O O O O Si O O O O O O O O O Si O Si O Si O Si O O O Hf O O Hf O Hf Hf Hf O O Hf Hf O Hf O O O Hf O Hf O O O O O Hf Hf O O Hf O Hf O O O O O O Hf Hf O O Hf O O O O O Hf O Hf O O O Hf O Hf O O O Hf Hf O O Hf O O O O Ga O Ga In O In O O In O Ga O O O O O O O O Ga Ga In O In O O Ga O O In", "tags": "011110101110101011011100011100110011010010000101001111111101111000100001212211212121211222211211112122212211112111122122121122222212211212112121111111111111111111111111111111", "positions_angstrom": [[6.169, 8.598, 8.518], [0.562, 10.149, 11.853], [9.833, 3.198, 9.747], [9.572, 0.175, 11.531], [7.18, 4.496, 13.74], [3.147, 6.063, 6.759], [3.596, 4.825, 11.326], [7.966, 6.501, 6.015], [5.509, 7.923, 9.874], [8.299, 7.942, 12.176], [6.419, 8.548, 15.75], [3.481, 0.656, 8.178], [6.597, 4.968, 12.335], [1.668, 5.991, 7.449], [8.35, 3.537, 16.879], [1.436, 3.488, 6.15], [9.525, 4.39, 12.16], [1.932, 9.29, 12.053], [7.749, 8.847, 8.709], [2.294, 9.017, 13.598], [5.166, 0.933, 10.222], [8.569, 5.392, 14.216], [9.06, 3.06, 6.495], [9.16, 4.525, 7.14], [2.323, 1.757, 8.366], [0.013, 4.115, 10.898], [8.9, 1.936, 13.942], [2.97, 3.338, 10.983], [2.502, 4.258, 5.137], [5.231, 5.897, 5.359], [8.781, 7.839, 9.411], [7.598, 2.93, 13.91], [0.892, 1.212, 8.888], [1.892, 6.64, 8.929], [0.947, 7.108, 10.163], [9.4, 10.222, 15.91], [6.396, 6.218, 6.503], [9.893, 5.604, 13.195], [6.425, 4.864, 7.44], [9.197, 1.808, 7.529], [7.056, 7.778, 13.197], [5.918, 7.503, 7.358], [6.14, 3.351, 6.863], [2.119, 2.193, 6.814], [5.834, 2.175, 7.932], [2.945, 2.896, 9.392], [3.899, 4.96, 5.786], [1.825, 7.774, 11.351], [10.445, 3.09, 5.555], [4.702, 3.563, 6.114], [1.387, 3.432, 11.409], [5.144, 0.069, 12.835], [9.231, 1.454, 12.439], [3.088, 10.114, 11.276], [9.594, 7.184, 12.798], [4.307, 0.667, 11.597], [3.57, 4.513, 14.606], [9.218, 0.621, 10.004], [7.493, 2.953, 5.98], [3.648, 2.158, 11.869], [8.019, 7.208, 10.736], [10.287, 8.253, 9.902], [8.497, 0.58, 14.827], [9.209, 6.753, 8.347], [0.376, 6.528, 6.528], [5.028, 0.92, 8.597], [8.539, 9.494, 11.902], [9.854, 1.72, 9.011], [5.696, 10.062, 8.097], [9.309, 6.097, 6.898], [1.32, 4.409, 7.51], [4.726, 4.646, 15.681], [7.31, 10.235, 23.046], [0.353, 10.274, 19.788], [2.057, 2.499, 24.811], [5.561, 3.871, 23.336], [5.783, 3.911, 21.272], [3.618, 10.107, 19.848], [3.812, 6.454, 24.439], [5.68, 8.579, 21.253], [2.06, 3.869, 23.338], [10.28, 7.157, 17.507], [9.06, 9.121, 23.338], [8.886, 9.072, 21.202], [5.563, 5.309, 24.862], [8.672, 10.289, 19.321], [10.426, 4.892, 20.489], [7.309, 7.709, 22.854], [0.312, 6.456, 24.439], [0.307, 7.708, 22.854], [9.06, 7.75, 24.812], [5.925, 1.069, 21.177], [3.882, 8.146, 20.598], [5.562, 0.059, 24.861], [2.905, 6.494, 17.915], [6.982, 9.06, 18.998], [1.717, 4.164, 21.007], [8.917, 3.824, 21.236], [2.057, 7.749, 24.814], [3.073, 4.563, 18.47], [2.059, 9.12, 23.34], [7.312, 6.456, 24.438], [3.805, 7.708, 22.855], [1.087, 3.11, 17.029], [0.31, 1.206, 24.436], [0.31, 10.233, 23.048], [0.176, 8.125, 20.62], [6.596, 3.809, 18.723], [0.062, 2.87, 19.419], [4.181, 8.073, 18.438], [0.306, 2.457, 22.852], [1.087, 6.743, 19.352], [7.489, 1.416, 19.013], [7.303, 2.459, 20.731], [7.441, 7.661, 20.6], [9.06, 0.059, 24.862], [3.804, 2.457, 22.853], [5.541, 9.148, 17.409], [0.312, 4.985, 23.049], [2.061, 0.058, 24.862], [2.035, 8.691, 21.264], [5.558, 2.5, 24.807], [9.454, 8.295, 18.916], [4.961, 4.628, 19.645], [2.063, 5.308, 24.863], [3.811, 1.206, 24.437], [9.058, 2.5, 24.808], [3.811, 4.984, 23.048], [5.558, 7.75, 24.81], [9.061, 3.871, 23.336], [8.379, 6.463, 16.937], [7.311, 1.207, 24.435], [3.81, 10.233, 23.048], [0.887, 5.567, 13.7], [5.427, 0.659, 17.1], [5.56, 9.121, 23.338], [4.025, 1.212, 21.038], [7.306, 2.46, 22.851], [9.329, 6.554, 20.948], [2.141, 2.94, 19.097], [9.062, 5.309, 24.862], [1.584, 8.863, 17.578], [7.311, 4.986, 23.046], [4.125, 2.697, 19.726], [0.192, 1.496, 21.023], [4.511, 5.833, 16.776], [1.096, 2.072, 15.489], [5.541, 6.473, 11.352], [6.219, 4.94, 15.005], [2.833, 5.734, 13.144], [10.188, 2.692, 14.555], [6.754, 6.153, 19.477], [4.985, 8.862, 13.97], [4.358, 7.137, 12.935], [3.887, 1.566, 16.579], [0.413, 0.277, 15.67], [9.699, 5.153, 18.529], [1.987, 1.554, 20.749], [4.921, 3.145, 16.436], [4.052, 9.179, 15.862], [8.929, 1.13, 20.979], [2.621, 1.244, 17.968], [9.511, 8.574, 15.815], [7.763, 5.195, 18.132], [1.992, 10.189, 18.83], [7.864, 7.272, 15.134], [3.888, 6.249, 20.12], [2.087, 9.571, 15.574], [2.74, 1.289, 15.21], [1.407, 6.412, 16.653], [9.948, 3.43, 17.684], [0.297, 5.676, 10.528], [8.925, 0.196, 17.36], [6.805, 2.234, 17.25]]}, "structure_after_r2SCAN": {"cell_angstrom": [10.5, 10.5, 30.0], "elements": "Si O O Si Si O O O O Si O O O Si O Si O Si O O O O Si O Si Si Si Si O O Si O O O Si Si Si Si O O O O Si O O O Si O O O O O O O O Si O O O O O O O O O Si O Si O Si O Si O O O Hf O O Hf O Hf Hf Hf O O Hf Hf O Hf O O O Hf O Hf O O O O O Hf Hf O O Hf O Hf O O O O O O Hf Hf O O Hf O O O O O Hf O Hf O O O Hf O Hf O O O Hf Hf O O Hf O O O O Ga O Ga In O In O O In O Ga O O O O O O O O Ga Ga In O In O O Ga O O In", "tags": "011110101110101011011100011100110011010010000101001111111101111000100001212211212121211222211211112122212211112111122122121122222212211212112121111111111111111111111111111111", "positions_angstrom": [[6.169, 8.598, 8.518], [0.439, 10.239, 11.838], [9.733, 3.203, 9.709], [9.445, 0.232, 11.47], [6.964, 4.591, 13.691], [3.147, 6.063, 6.759], [3.298, 4.788, 11.427], [7.966, 6.501, 6.015], [5.507, 7.988, 9.875], [8.29, 7.96, 12.094], [6.046, 8.829, 15.458], [3.481, 0.656, 8.178], [6.365, 5.012, 12.283], [1.668, 5.991, 7.449], [7.929, 3.803, 16.637], [1.436, 3.488, 6.15], [9.341, 4.459, 12.086], [1.789, 9.356, 12.012], [7.749, 8.847, 8.709], [2.125, 9.166, 13.59], [5.094, 0.961, 10.227], [8.359, 5.469, 14.144], [9.06, 3.06, 6.495], [9.16, 4.525, 7.14], [2.323, 1.757, 8.366], [-0.119, 4.112, 10.884], [8.611, 2.013, 13.746], [2.762, 3.316, 11.017], [2.502, 4.258, 5.137], [5.231, 5.897, 5.359], [8.8, 7.857, 9.378], [7.312, 3.008, 13.816], [0.892, 1.212, 8.888], [1.892, 6.64, 8.929], [0.927, 7.093, 10.153], [8.984, 10.396, 15.756], [6.396, 6.218, 6.503], [9.73, 5.621, 13.176], [6.425, 4.864, 7.44], [9.197, 1.808, 7.529], [6.934, 7.737, 12.934], [5.918, 7.503, 7.358], [6.14, 3.351, 6.863], [2.119, 2.193, 6.814], [5.834, 2.175, 7.932], [2.86, 2.91, 9.414], [3.899, 4.96, 5.786], [1.717, 7.797, 11.393], [10.445, 3.09, 5.555], [4.702, 3.563, 6.114], [1.169, 3.297, 11.411], [4.98, 0.116, 12.824], [9.011, 1.568, 12.247], [2.974, 10.122, 11.225], [9.544, 7.225, 12.798], [4.181, 0.7, 11.561], [3.288, 5.339, 15.032], [9.174, 0.584, 9.918], [7.493, 2.953, 5.98], [3.489, 2.15, 11.873], [8.059, 7.188, 10.678], [10.301, 8.268, 9.866], [8.225, 0.605, 14.504], [9.209, 6.753, 8.347], [0.376, 6.528, 6.528], [5.028, 0.92, 8.597], [8.468, 9.52, 11.861], [9.854, 1.72, 9.011], [5.696, 10.062, 8.097], [9.309, 6.097, 6.898], [1.32, 4.409, 7.51], [4.607, 4.944, 15.843], [6.909, 10.746, 22.753], [-0.109, 10.768, 19.567], [1.655, 3.01, 24.519], [5.159, 4.381, 23.043], [5.325, 4.364, 20.978], [3.421, 10.608, 19.73], [3.411, 6.965, 24.146], [5.321, 9.03, 20.996], [1.659, 4.38, 23.046], [9.74, 7.417, 17.304], [8.658, 9.632, 23.046], [8.49, 9.482, 20.884], [5.162, 5.82, 24.57], [8.259, 10.708, 19.11], [10.065, 5.315, 20.196], [6.907, 8.22, 22.562], [-0.089, 6.967, 24.146], [-0.094, 8.219, 22.562], [8.659, 8.261, 24.519], [5.521, 1.554, 21.014], [3.528, 8.602, 20.397], [5.161, 0.57, 24.569], [2.412, 7.172, 17.774], [6.689, 9.317, 18.765], [1.321, 4.57, 20.753], [8.521, 4.313, 20.944], [1.656, 8.26, 24.521], [2.38, 5.181, 18.068], [1.658, 9.631, 23.047], [6.911, 6.966, 24.145], [3.404, 8.219, 22.563], [0.684, 3.372, 16.74], [-0.091, 1.717, 24.144], [-0.091, 10.744, 22.756], [-0.188, 8.605, 20.269], [6.317, 4.047, 18.621], [-0.323, 3.304, 19.14], [3.997, 8.392, 18.372], [-0.095, 2.968, 22.56], [0.654, 7.051, 19.04], [6.892, 1.634, 18.856], [6.868, 2.946, 20.452], [7.031, 8.021, 20.405], [8.659, 0.57, 24.569], [3.402, 2.968, 22.56], [5.283, 9.373, 17.214], [-0.089, 5.496, 22.756], [1.66, 0.569, 24.57], [1.632, 9.195, 20.935], [5.156, 3.011, 24.515], [9.186, 8.792, 18.522], [4.55, 5.18, 19.232], [1.662, 5.818, 24.571], [3.409, 1.717, 24.144], [8.656, 3.011, 24.515], [3.409, 5.495, 22.756], [5.157, 8.261, 24.517], [8.659, 4.382, 23.044], [7.83, 6.776, 16.799], [6.91, 1.718, 24.142], [3.408, 10.744, 22.756], [0.711, 5.486, 13.701], [5.046, 0.803, 16.776], [5.158, 9.632, 23.045], [3.687, 1.852, 20.747], [6.904, 2.971, 22.559], [8.986, 7.02, 20.589], [1.745, 3.429, 18.698], [8.66, 5.82, 24.569], [1.545, 9.24, 17.908], [6.91, 5.497, 22.754], [3.707, 3.269, 19.316], [-0.214, 1.992, 20.723], [4.751, 5.81, 17.253], [0.773, 2.084, 15.374], [5.56, 6.738, 11.473], [6.011, 5.164, 14.938], [2.643, 5.841, 13.118], [9.871, 2.722, 14.437], [6.369, 6.483, 19.331], [4.373, 9.037, 13.962], [4.156, 7.254, 12.895], [3.536, 1.769, 16.339], [0.078, 0.316, 15.716], [9.31, 5.487, 18.202], [1.594, 1.937, 20.345], [4.649, 3.31, 16.225], [3.569, 8.911, 15.93], [8.518, 1.624, 20.694], [2.29, 1.666, 17.744], [9.043, 8.757, 15.69], [7.285, 5.471, 17.949], [1.717, 10.78, 18.921], [7.365, 7.379, 14.935], [3.396, 6.66, 19.943], [1.575, 9.334, 15.682], [2.402, 1.374, 15.009], [1.057, 7.419, 16.25], [9.544, 3.741, 17.371], [0.291, 5.655, 10.526], [8.327, 0.579, 17.065], [6.477, 2.402, 17.035]]}, "run_times": ["melt and quench of 2 cells with the learned potential PET-MAD, 64 runs (174 atoms): 2,272 to 5,808 s each on 4 vCPUs (AMD EPYC, Intel Xeon).", "r²SCAN relaxation, 127 runs (174 atoms): 98 to 1,355 s each on 16 vCPUs (AMD EPYC, Intel Xeon).", "HSE06 single point, 4 runs (174 atoms): 565 to 763 s each on 16 vCPUs (AMD EPYC)."]}